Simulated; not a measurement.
{"formula": "Ba2GeIr3O12", "space_group": "R-3m", "property": "Mössbauer parameters", "of": {"nucleus": "193Ir"}, "method": {"name": "r²SCAN", "program": "dft", "known_error": "These runs use the DFT code's usual PAW data, as the ground state did."}, "notes": ["The hyperfine field rests on the calculated magnetic order, leaves out its orbital and dipolar parts, which can be as large, and isn't given as a value. It has hardly been tested at this nucleus, and may be several times off.", "Spin–orbit coupling is left out, which can move the gradients at and beside Ir. In our tests it moved some heavy elements' by next to nothing, and Bi's in Bi₂Se₃ by over half.", "The gradients are those of the magnetic state, whose order, uneven filling of the orbitals or slight distortion can give a site a gradient or an asymmetry that the structure's symmetry forbids.", "The gradient at Ir depends on how its open d shell is filled, which spin–orbit coupling, left out here, can change. In our tests on four salts of Fe with nearly degenerate d orbitals, the splittings were mostly 1.6 to 3 times too large.", "The line was fitted to shifts from −2.26 to +0.26 mm/s, so one outside that range may be further off.", "The remaining notes are on the crystal's structure and ground state.", "Without a U, r²SCAN can turn an insulating oxide or halide with moments into a metal.", "The magnetic orders were compared without spin–orbit coupling, which is strong on Ir, and can change which is lowest.", "r²SCAN can give a metal moments that are too large, or that the real one lacks, and can choose the wrong order."], "structure": {"cell": {"a": 7.055, "c": 16.926}, "sites": [["Ba", "6c", 0, 0, 0.3554], ["Ge", "3a", 0, 0, 0], ["Ir", "9d", 0.5, 0, 0.5], ["O", "18h", 0.1291, 0.8709, 0.9422], ["O", "18h", 0.1341, 0.8659, 0.2003]], "relaxed_in": "r²SCAN", "starting_structure": "a calculated one from the Alexandria database"}, "values": {"sites": {"Ir": {"isomer_shift_mm_per_s": 0.28, "quadrupole_splitting_mm_per_s": -3.78, "Vzz_1e21_V_per_m2": -24.5, "asymmetry": 0.12, "Vzz_axis": "at 46° to its shortest bond (to O)", "contact_hyperfine_field_T": null}}}, "ground_state": {"method": "r²SCAN", "program": "dft", "energy_above_hull_meV_per_atom": 74, "magnetic_order": "antiferromagnetic"}, "notes_on_the_results": {"notes": ["The parameters are for atoms at rest. Velocities are for the γ ray of 73 keV. The splitting has the sign of eQVzz, for the ground level's tabulated quadrupole moment Q of +751 mb (Stone, IAEA, INDC(NDS)-0833, 2021).", "At Ir the calculation gives a contact hyperfine field of size 52.4 T.", "By Löwdin's projections in the DFT code, Ir's d orbitals hold 6.69 electrons, and dxy + dx²−y² − (dxz + dyz)/2 − dz² is −0.38, with z along the axis of Vzz. These counts move charge from anions to cations, so they compare only between sites with like neighbours, and to about 0.03 electron. A positive imbalance makes Vzz more positive, but uneven p orbitals, which aren't counted, often outweigh it.", "The isomer shift is against Ir metal, from the density at the nucleus by a straight line that is fitted to the measured shifts of 7 sites. So few sites make the known error itself unsure, and five of them are complex ions, which we calculated in salts of our own choice.", "The remaining notes are on the crystal's structure and ground state.", "We don't give the band gap with spin–orbit coupling, which is in doubt."]}, "run_times": {"this_property": ["r²SCAN single point with electric field gradients (36 atoms, 242 k-points, spin-polarised): 69 s on 16 vCPUs (Intel Xeon).", "r²SCAN single point with electric field gradients on a coarser k-mesh as a check (36 atoms, 108 k-points, spin-polarised): 2.4 min on 4 vCPUs (Intel Xeon).", "r²SCAN single point (36 atoms, 242 k-points, spin-polarised): 50 s on 16 vCPUs (AMD EPYC).", "Together these used 41 vCPU-minutes."]}}